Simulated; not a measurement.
{"formula": "W2RhIr", "space_group": "Pmm2", "property": "Bader charges", "method": {"name": "r²SCAN, with Bader's analysis of the density", "program": "our DFT code", "known_error": "In our tests on over 100 crystals, our DFT code's and VASP's mean charges of an element differed by 0.01 e in the median, and by about 0.3 e at most, in perchlorates, where our DFT code's match a calculation with all the electrons."}, "notes": ["A Bader charge is not an oxidation state: in a salt it's usually smaller, and in an alloy it also counts how the atoms share the space.", "Our own script averages the atoms' charges, and gives any maximum of the density on a bond between two like atoms of a non-metal or metalloid to those atoms.", "Electrons between the atoms, as in an electride, count as an atom's unless the density has a maximum there.", "The values leave out spin–orbit coupling."], "structure": {"cell": {"a": 2.756, "b": 4.445, "c": 4.817}, "sites": [["W", "1a", 0, 0, 0], ["W", "1b", 0, 0.5, 0.3459], ["Rh", "1c", 0.5, 0, 0.495], ["Ir", "1d", 0.5, 0.5, 0.8469]], "relaxed_in": "r²SCAN", "starting_structure": "a calculated one from the Open Quantum Materials Database"}, "values": {"mean_charges_e": {"W": 0.81, "Rh": -0.64, "Ir": -0.98}, "mean_basin_volumes_Å3": {"W": 13.5, "Rh": 15.1, "Ir": 16.9}}, "ground_state": {"method": "r²SCAN", "program": "our DFT code", "energy_above_hull_meV_per_atom": 24, "magnetic_order": "none"}, "run_times": {"this_property": ["Our DFT code, r²SCAN single point with Bader charges (4 atoms, 3,520 k-points): 47 s on 4 vCPUs (AMD EPYC)."]}}